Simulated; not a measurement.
{"formula": "ZnGe13Si17P", "space_group": "Pm", "property": "electric field gradients and quadrupole couplings", "method": {"name": "r²SCAN", "program": "dft", "known_error": "In our tests on 74 crystals, 83 quadrupole couplings of various elements lay typically 10% from the measured ones, and within 25% four times in five, though small ones can be far off."}, "notes": ["The gradients are for atoms at rest. Vzz is the tensor's principal value of largest size. A coupling is the size of eQVzz/h, for the isotope's tabulated quadrupole moment Q (Stone, IAEA, INDC(NDS)-0833, 2021). A site's number counts its element's sites in the structure's order."], "caution": "Some of these results are doubtful; see the notes after them.", "values": {"sites": {"Zn": {"Vzz_1e21_V_per_m2": 1.86, "asymmetry": 0.9, "Vzz_axis": "at 84° to its shortest bond (to P)", "isotope": "67Zn", "quadrupole_coupling_size_MHz": 5.5, "highest_NQR_line_MHz": 1.48}, "Ge1": {"Vzz_1e21_V_per_m2": 2.24, "asymmetry": 0.24, "isotope": "73Ge", "quadrupole_coupling_size_MHz": 10.6, "highest_NQR_line_MHz": 1.76}, "Ge2": {"Vzz_1e21_V_per_m2": 2.1, "asymmetry": 0.93, "isotope": "73Ge", "quadrupole_coupling_size_MHz": 9.96, "highest_NQR_line_MHz": 1.54}, "Ge3": {"Vzz_1e21_V_per_m2": -3.07, "asymmetry": 0.15, "isotope": "73Ge", "quadrupole_coupling_size_MHz": 14.5, "highest_NQR_line_MHz": 2.42}, "Ge4": {"Vzz_1e21_V_per_m2": -1.48, "asymmetry": 0.79, "isotope": "73Ge", "quadrupole_coupling_size_MHz": 7.0, "highest_NQR_line_MHz": 1.1}, "Ge5": {"Vzz_1e21_V_per_m2": -1.93, "asymmetry": 0.8, "isotope": "73Ge", "quadrupole_coupling_size_MHz": 9.17, "highest_NQR_line_MHz": 1.45}, "Ge6": {"Vzz_1e21_V_per_m2": 2.94, "asymmetry": 0.67, "isotope": "73Ge", "quadrupole_coupling_size_MHz": 13.9, "highest_NQR_line_MHz": 2.23}, "Ge7": {"Vzz_1e21_V_per_m2": 7.03, "asymmetry": 0.55, "isotope": "73Ge", "quadrupole_coupling_size_MHz": 33.3, "highest_NQR_line_MHz": 5.41}, "Ge8": {"Vzz_1e21_V_per_m2": -1.93, "asymmetry": 0.53, "isotope": "73Ge", "quadrupole_coupling_size_MHz": 9.16, "highest_NQR_line_MHz": 1.49}, "Ge9": {"Vzz_1e21_V_per_m2": -1.6, "asymmetry": 0.61, "isotope": "73Ge", "quadrupole_coupling_size_MHz": 7.6, "highest_NQR_line_MHz": 1.23}, "Ge10": {"Vzz_1e21_V_per_m2": 1.53, "asymmetry": 0.56, "isotope": "73Ge", "quadrupole_coupling_size_MHz": 7.24, "highest_NQR_line_MHz": 1.17}, "Ge11": {"Vzz_1e21_V_per_m2": 2.31, "asymmetry": 0.18, "isotope": "73Ge", "quadrupole_coupling_size_MHz": 10.9, "highest_NQR_line_MHz": 1.82}, "Ge12": {"Vzz_1e21_V_per_m2": 2.32, "asymmetry": 0.17, "isotope": "73Ge", "quadrupole_coupling_size_MHz": 11.0, "highest_NQR_line_MHz": 1.83}, "Ge13": {"Vzz_1e21_V_per_m2": 2.64, "asymmetry": 0.29, "isotope": "73Ge", "quadrupole_coupling_size_MHz": 12.5, "highest_NQR_line_MHz": 2.07}, "Si1": {"Vzz_1e21_V_per_m2": 0.81, "asymmetry": 0.27}, "Si2": {"Vzz_1e21_V_per_m2": -0.83, "asymmetry": 0.11}, "Si3": {"Vzz_1e21_V_per_m2": -0.9, "asymmetry": 0.76}, "Si4": {"Vzz_1e21_V_per_m2": -1.02, "asymmetry": 0.25}, "Si5": {"Vzz_1e21_V_per_m2": -2.85, "asymmetry": 0.16}, "Si6": {"Vzz_1e21_V_per_m2": -0.8, "asymmetry": 0.4}, "Si7": {"Vzz_1e21_V_per_m2": 0.12, "asymmetry": 0.37}, "Si8": {"Vzz_1e21_V_per_m2": 0.86, "asymmetry": 0.38}, "Si9": {"Vzz_1e21_V_per_m2": -1.78, "asymmetry": 0.93}, "Si10": {"Vzz_1e21_V_per_m2": 0.81, "asymmetry": 0.2}, "Si11": {"Vzz_1e21_V_per_m2": 0.86, "asymmetry": 0.44}, "Si12": {"Vzz_1e21_V_per_m2": -2.01, "asymmetry": 0.74}, "Si13": {"Vzz_1e21_V_per_m2": 0.63, "asymmetry": 0.51}, "Si14": {"Vzz_1e21_V_per_m2": 1.18, "asymmetry": 0.33}, "Si15": {"Vzz_1e21_V_per_m2": -0.8, "asymmetry": 0.06}, "Si16": {"Vzz_1e21_V_per_m2": -0.61, "asymmetry": 0.67}, "Si17": {"Vzz_1e21_V_per_m2": 0.73, "asymmetry": 0.41}, "P": {"Vzz_1e21_V_per_m2": -5.67, "asymmetry": 0.96}}}, "structure": {"cell": {"a": 5.54, "b": 3.914, "c": 31.138, "beta": 90.11}, "sites": [["Zn", "1a", -0.0094, 0, 0.0001], ["Ge", "1a", 0.0187, 0, 0.6235], ["Ge", "1a", 0.0247, 0, 0.8764], ["Ge", "1a", 0.0302, 0, 0.1223], ["Ge", "1a", 0.266, 0, 0.4358], ["Ge", "1a", 0.2691, 0, 0.6885], ["Ge", "1b", 0.5162, 0.5, 0.1855], ["Ge", "1b", 0.512, 0.5, 0.9387], ["Ge", "1b", 0.528, 0.5, 0.4356], ["Ge", "1b", 0.53, 0.5, 0.688], ["Ge", "1b", 0.7676, 0.5, 0.1209], ["Ge", "1b", 0.7751, 0.5, 0.2498], ["Ge", "1b", 0.7776, 0.5, 0.5007], ["Ge", "1b", 0.7805, 0.5, 0.753], ["Si", "1a", 0.0179, 0, 0.3722], ["Si", "1a", 0.0281, 0, 0.5001], ["Si", "1a", 0.027, 0, 0.2496], ["Si", "1a", 0.031, 0, 0.7527], ["Si", "1a", 0.2632, 0, 0.9407], ["Si", "1a", 0.2659, 0, 0.1872], ["Si", "1a", 0.2744, 0, 0.3116], ["Si", "1a", 0.2774, 0, 0.5615], ["Si", "1a", 0.2732, 0, 0.0591], ["Si", "1a", 0.2806, 0, 0.8138], ["Si", "1b", 0.5187, 0.5, 0.5626], ["Si", "1b", 0.51, 0.5, 0.0581], ["Si", "1b", 0.5178, 0.5, 0.3119], ["Si", "1b", 0.5222, 0.5, 0.8154], ["Si", "1b", 0.7684, 0.5, 0.6238], ["Si", "1b", 0.7733, 0.5, 0.8766], ["Si", "1b", 0.7753, 0.5, 0.3723], ["P", "1b", 0.7583, 0.5, 0.0006]], "relaxed_in": "r²SCAN", "starting_structure": "a calculated one from the Open Quantum Materials Database"}, "ground_state": {"method": "r²SCAN", "program": "dft", "energy_above_hull_meV_per_atom": 41, "magnetic_order": "none"}, "notes_on_the_results": {"notes": ["At Zn, a coarser mesh of k-points changes the gradient by 16%.", "At Ge1, Ge2, Ge3, Ge4, Ge5, Ge6, Ge7, Ge8, Ge9, Ge10, Ge11, Ge12, Ge13, Si1, Si2, Si3, Si4, Si5, Si6, Si7, Si8, Si9, Si10, Si11, Si12, Si13, Si14, Si15, Si16, Si17 and P, a coarser mesh of k-points may change the gradient by up to a quarter, or by 0.04 × 10²¹ V/m² where it is small.", "Where the asymmetry is near 1, Vzz's sign and axis say little.", "The remaining notes are on the crystal's structure and ground state.", "The ground state's Fermi level lies about 0.4 eV below a gap of about 0.3 eV, with 1 hole between them for every 32 atoms."]}, "run_times": {"this_property": ["r²SCAN single point with electric field gradients, 2 runs (32 atoms): 72 s (80 k-points) and 74 s (160 k-points) on 16 vCPUs (Intel Xeon)."]}}